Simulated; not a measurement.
{"formula": "ScTaO4", "space_group": "P2/c", "property": "point defect", "of": {"defect": "Mg on Sc's site"}, "method": {"name": "r²SCAN supercell at one k-point, searched from several starting structures in PBEsol, relaxed in VASP, given its energies by single points in our DFT code, corrected for its size, and set against HSE06's band edges, with VASP's changes of energy in a larger supercell of 240 atoms", "program": "VASP 6.6.1 for the supercells' structures, with our DFT code for their energies, our DFT code for the band edges and the permittivity, and pydefect 0.10.1 for the correction", "known_error": "Twenty-four acceptors' levels were 0.26 eV from measured ones on average, and mostly too deep, and localised holes were up to 0.8 eV too deep; formation energies were 0.5 eV off for Schottky and Frenkel pairs, nearly all in halides, and a like calculation of neutral oxygen vacancies was 0.8 eV off; those tests had no larger supercell, with which 21 acceptors' error fell from 0.22 to 0.16 eV. All those tests but the oxygen vacancies' had VASP's energies for the supercells, and not our DFT code's. The cells weren't relaxed again in our DFT code, which would usually change the energies only slightly. A capture's relaxation and emission peak are more sensitive to that."}, "notes": ["Charges from +3 to −1 were calculated, in a supercell of 96 atoms whose images lie 11.2 Å apart. There, at one mean-value k-point, away from Γ, VASP relaxed 37 defect structures with PBEsol, and then, with r²SCAN, the best at each charge that the defect held. A relaxation stops, often at its first step in the second functional, once it is predicted to gain under 4 meV more in the first or 8 meV in the second, and that gain is counted. One that runs out of steps may have up to 50 meV left. The size correction (after Kumagai and Oba) uses a static permittivity of 19 to 28 by axis.", "The remaining notes are on the crystal's structure and ground state.", "In a wide-gap oxide of Ti, V, Nb, Ta, Mo or W, the gap in r²SCAN is typically 0 to 15% below the measured edge of absorption, by our tests."], "caution": "Some of these results are doubtful; see the notes after them.", "structure": {"cell": {"a": 4.806, "b": 5.69, "c": 5.111, "beta": 91.41}, "sites": [["Sc", "2e", 0, 0.177, 0.25], ["Ta", "2f", 0.5, 0.6777, 0.25], ["O", "4g", 0.2358, 0.1159, 0.5944], ["O", "4g", 0.2824, 0.3932, 0.0646]], "relaxed_in": "r²SCAN", "starting_structure": "a calculated one from the Materials Project"}, "values": {"host_band_gap_eV": 5.8, "stable_charges": [3, 0, -1], "further_charges_may_be_stable": true, "transition_levels": [{"charges": "+3/0", "above_valence_band_eV": 0.62, "below_conduction_band_eV": 5.18}, {"charges": "0/-1", "above_valence_band_eV": 1.03, "below_conduction_band_eV": 4.77, "kind": "hole localised at the defect"}], "formation_energy_with_fermi_level_at_valence_band_top_eV": {"+3": -0.17, "+1": 1.09, "0": 1.68, "-1": 2.71}, "formation_energy_with_fermi_level_in_mid_gap_eV": -0.19, "growth_for_these_energies": {"favours_the_defect": "most", "chemical_potentials_from_elements_at_0_K_eV": {"Mg": -4.99, "Sc": -8.17}, "in_equilibrium_with": ["O₂ gas at 1000 K and 1 bar", "solid Mg₄Ta₂O₉ from the Materials Project", "solid MgTa₂O₆ from the Materials Project"]}, "unpaired_electrons": {"+3": 0, "0": 1, "-1": 0}, "capture_of_a_carrier": {"charge_before": 0, "captures": "electron", "zero_phonon_line_eV": 4.77, "relaxation_energy_eV": 1.32, "mean_phonon_energy_meV": 55, "huang_rhys_factor": 23.8, "classical_barrier_to_nonradiative_capture_eV": 2.26, "emission_peak_if_radiative_eV": 3.46, "emission_width_at_300_K_eV": 0.72}}, "ground_state": {"method": "r²SCAN", "program": "our DFT code", "energy_above_hull_meV_per_atom": 0, "magnetic_order": "none"}, "notes_on_the_results": {"notes": ["Aligned by the mean electrostatic potential, HSE06's valence-band top lies 0.70 eV below r²SCAN's, and its conduction-band bottom 0.45 eV above r²SCAN's, whose gap is 4.65 eV with the supercell's settings. These values leave out spin–orbit coupling, which hardly changes the ground state's gap. Unless it is said below, a deep level stays put while those edges move, so its depth changes by that edge's shift.", "The formation energies and levels are from single points in our DFT code with r²SCAN, at the same k-point, on the structures that VASP relaxed: the perfect cell's and the defect's at charges of +3, +2, +1 and −1, and also as the trapped hole distorts it. The elements' energies are our DFT code's too, as the chemical potentials are. The structures, the spins, the orbitals that decide which states count, the changes in the larger supercell and the relaxation that follows a capture are VASP's. So are r²SCAN's own gap and band edges above, and the energy by which the perfect crystal traps a carrier, which therefore compares only roughly with the energies here.", "With r²SCAN, VASP also relaxed the states that are stable or nearly so in a larger supercell, of 240 atoms whose images lie 15.4 Å apart, and corrected them likewise. That changed their energies by +0.20 eV at +3, +0.06 eV at +1, −0.01 eV at 0 with the hole trapped and 0.00 eV at −1. The results include those changes, while the structures, the relaxation that follows a capture and any other state's energy are the first cell's. Counting from the valence-band top, the first cell alone gave (+3/0) unsettled at 0.69 eV; (0/−1) at 1.02 eV.", "The level (+3/0) is where those two charges cross, but the charge +2 may be stable between them, since its electron might trap itself in so polar a crystal, and no distortion that would trap it was calculated. Whatever that state's energy, the charges +3 and +1 cross 0.63 eV above the valence-band top and 5.17 eV below the conduction-band bottom. At the level (0/−1) the hole is localised on a single O (one with 1 Mg and 2 Ta neighbours). Its energy is taken from the orbital that it empties, in the distorted cell with that orbital filled, since r²SCAN would spread it out, and moves with the valence-band top from r²SCAN to HSE06.", "At a charge of −1, it has 6 O at 2.09 to 2.17 Å, where Sc had 6 O at 2.08 to 2.18 Å. At a charge of +3, it has 4 O at 1.95 to 2.05 Å, where Sc had 6 O at 2.08 to 2.18 Å (of which 2 O are now 2.46 to 2.75 Å away), and lies 0.3 Å off the site, and one O atom has moved 1.7 Å off its site. At a charge of 0 the defect has the localised hole. 76% of its orbital is on one O. The O's 2 bonds to Ta, of 1.95 to 2.10 Å, lengthen by between 0.14 and 0.21 Å, and its bond to Mg, of 2.09 Å, hardly changes.", "At a charge of +1 it or the atoms near it can rearrange, but the best such structure that was found misses being stable by 0.03 eV where it comes nearest: it has 6 O at 1.99 to 2.19 Å, where Sc had 6 O at 2.08 to 2.18 Å.", "At a charge of 0 the defect can capture an electron from the conduction-band bottom, which frees 4.77 eV. The atoms then move, by 2.9 amu^½ Å in mass-weighted distance, and give 1.32 eV to phonons, so the emission peaks at 3.46 eV. Of that relaxation, 0.32 eV is the correction for the cell's size, mostly for the ions' polarisation beyond it. The motion and its forces are only those within the cell. By the forces that set off that motion, the phonons' mean energy is 55 meV, and so the Huang–Rhys factor is 24. That makes the band 0.64 eV wide at half its height in the cold, and 0.72 eV at 300 K. The two states' parabolas cross 2.3 eV up, which is the classical barrier to capture without light. Any error in HSE06's gap passes into these energies. Stiff modes rule the phonons' mean energy, so the Huang–Rhys factor is a lower bound. The electron is taken from its band's edge, though by this method it first traps itself in this crystal, by 0.41 eV, which would lower the zero-phonon line by as much. In our tests in GaN, this method's emission peaks were 0.15 to 0.9 eV too low.", "These further numbers aren't settled. A state at a charge of +2 isn't counted, since this method can't put a further, loosely held hole on the same footing as the trapped first one. If it is counted, then by r²SCAN's own states, at +3, +2, +1 and −1, without the trapped one, the metastable (+3/+2) lies 1.33 eV above the valence-band top. A carrier in a wide orbital is counted from its band edge there, and moves with it from r²SCAN to HSE06. The energy of so spread a hole depends on the cell. At its one k-point, the perfect crystal's highest filled level lies 0.07 eV below the valence-band top.", "By this method a hole also traps itself in the perfect crystal, by 0.59 eV, so no more than the rest of its depth binds it to the defect.", "O₂ is taken as no richer than at 1000 K and 1 bar, and all else is at 0 K. With the Fermi level less than 0.06 eV above the valence-band top, or less than 3.09 eV below the conduction-band bottom, its energy is below zero, so it would form until it had pushed the Fermi level back.", "By this method, the last hole at a charge of +3 is bound hardly more deeply, if at all, than one that traps itself in the perfect crystal, which gains 0.59 eV with its self-interaction avoided. So it may belong or pass to the host, and that charge may not be stable. This Mg has no valence electron left to give once the defect's charge is −1, so at +3 the further holes are on the host's atoms, some of which may have formed a new bond. Only the nearest neighbours are listed, so longer bonds may be left out. In such a compound of Ta, HSE06's gap may be too wide as well as too narrow, and the levels' depths err with it. The edges' error also passes into the formation energies of charged states, and of those with a shallow or localised carrier.", "The remaining notes are on the crystal's structure and ground state.", "Learned potentials relaxed some other structures of this formula and put them higher, and DFT didn't calculate them, so one may still be lower."]}, "run_times": {"this_property": ["Our DFT code, r²SCAN single point, 7 runs: from 14 s (12 atoms, 72 k-points) to 2.7 min (96 atoms, 1 k-point, spin-polarised, charged cell) on 4 vCPUs, summing to 7.2 min.", "Our DFT code, HSE06 single point with band energies (12 atoms, 40 k-points, bands at 13 k-points): 68 s on 16 vCPUs (AMD EPYC).", "Our DFT code, r²SCAN single point with band energies, 2 runs (12 atoms, 144 k-points): 10 s (bands at 4 k-points) and 27 s (bands at 18 k-points) on 4 vCPUs.", "Our DFT code, r²SCAN DFPT Γ-point phonons, permittivity and Born charges with their ground state (12 atoms, 72 k-points, further k-points of its own for the field's response): 18 s on 16 vCPUs (AMD EPYC).", "pydefect, finite-size charge corrections, 49 runs: 2 to 4 s each on 4 vCPUs, summing to 1.8 min.", "Its runs, timed or not, include those on the perfect crystal, and any on an element, but not those behind its hull of competing phases."]}}